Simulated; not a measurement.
{"formula": "Sc5PtAu2", "space_group": "Pbam", "property": "Mössbauer parameters", "of": {"nucleus": "197Au"}, "method": {"name": "r²SCAN", "program": "dft", "known_error": "Those of linear gold(I) were 11 to 38% too small, and those of square-planar gold(III) up to 1.9 mm/s off, most of all where the measured one is near zero."}, "notes": ["Spin–orbit coupling is left out, which can move the gradients at and beside Pt and Au. In our tests it moved some heavy elements' by next to nothing, and Bi's in Bi₂Se₃ by over half.", "The line was fitted to shifts from −1.47 to +2.45 mm/s, so one outside that range may be further off."], "values": {"sites": {"Au": {"isomer_shift_mm_per_s": null, "quadrupole_splitting_mm_per_s": -3.68, "Vzz_1e21_V_per_m2": -31.9, "asymmetry": 0.74, "Vzz_axis": "along c"}}}, "structure": {"cell": {"a": 6.385, "b": 11.051, "c": 4.645}, "sites": [["Sc", "2a", 0, 0, 0], ["Sc", "4g", 0.1533, 0.2839, 0], ["Sc", "4h", 0.1711, 0.597, 0.5], ["Pt", "2c", 0, 0.5, 0], ["Au", "4h", 0.0823, 0.8477, 0.5]], "relaxed_in": "r²SCAN", "starting_structure": "a calculated one from the Alexandria database"}, "ground_state": {"method": "r²SCAN", "program": "dft", "energy_above_hull_meV_per_atom": 32, "magnetic_order": "none"}, "notes_on_the_results": {"notes": ["The parameters are for atoms at rest. Velocities are for the γ ray of 77.3 keV. The splitting has the sign of eQVzz, for the ground level's tabulated quadrupole moment Q of +547 mb (Stone, IAEA, INDC(NDS)-0833, 2021).", "At Au the isomer shift comes out as +6.37 mm/s.", "By Löwdin's projections in the DFT code, Au's d orbitals hold 9.56 electrons, and dxy + dx²−y² − (dxz + dyz)/2 − dz² is +0.02, with z along the axis of Vzz. These counts move charge from anions to cations, so they compare only between sites with like neighbours, and to about 0.03 electron. A positive imbalance makes Vzz more positive, but uneven p orbitals, which aren't counted, often outweigh it.", "The isomer shift is against a source in Pt, from the density at the nucleus by a straight line that is fitted to the measured shifts of 12 sites. It misses those by nearly a fifth of their range, so the shift isn't given as a value."]}, "run_times": {"this_property": ["r²SCAN single point with electric field gradients (16 atoms, 560 k-points): 79 s on 4 vCPUs (Intel Xeon).", "r²SCAN single point with electric field gradients on a coarser k-mesh as a check (16 atoms, 288 k-points): 2.2 min on 4 vCPUs (Intel Xeon).", "r²SCAN single point (16 atoms, 288 k-points): 21 s on 16 vCPUs (AMD EPYC).", "Together these used 20 vCPU-minutes."]}}